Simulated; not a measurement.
{"formula": "Y2IrPd3Ga4", "space_group": "P-4m2", "property": "Bader charges", "method": {"name": "r²SCAN, with Bader's analysis of the density", "program": "our DFT code", "known_error": "In our tests on over 100 crystals, our DFT code's and VASP's mean charges of an element differed by 0.01 e in the median, and by about 0.3 e at most, in perchlorates, where our DFT code's match a calculation with all the electrons."}, "notes": ["Sites are numbered by element in the order of the structure's list, and are given only where an element's atoms differ by 0.05 e or more.", "A Bader charge is not an oxidation state: in a salt it's usually smaller, and in an alloy it also counts how the atoms share the space.", "Our own script averages the atoms' charges, and gives any maximum of the density on a bond between two like atoms of a non-metal or metalloid to those atoms.", "Electrons between the atoms, as in an electride, count as an atom's unless the density has a maximum there.", "The values leave out spin–orbit coupling."], "structure": {"cell": {"a": 4.184, "c": 10.359}, "sites": [["Y", "2g", 0, 0.5, 0.2432], ["Ir", "1a", 0, 0, 0], ["Pd", "1b", 0.5, 0.5, 0], ["Pd", "2g", 0, 0.5, 0.6348], ["Ga", "1c", 0.5, 0.5, 0.5], ["Ga", "1d", 0, 0, 0.5], ["Ga", "2g", 0, 0.5, 0.8703]], "relaxed_in": "r²SCAN", "starting_structure": "a calculated one from the Alexandria database"}, "values": {"mean_charges_e": {"Y": 1.82, "Ir": -1.22, "Pd": -1.07, "Ga": 0.2}, "charges_of_unlike_sites_e": {"Pd1": -0.69, "Pd2": -1.26}, "mean_basin_volumes_Å3": {"Y": 15.9, "Ir": 23.1, "Pd": 21.8, "Ga": 15.3}}, "ground_state": {"method": "r²SCAN", "program": "our DFT code", "energy_above_hull_meV_per_atom": 28, "magnetic_order": "none"}, "run_times": {"this_property": ["Our DFT code, r²SCAN single point with Bader charges (10 atoms, 486 k-points): 46 s on 4 vCPUs (AMD EPYC)."]}}